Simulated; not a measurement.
{"material": "amorphous Ge₅₄Si₂₆Ti₂₀ oxide", "nominal_atomic_percent": {"Ge": 18.0, "O": 66.67, "Si": 8.67, "Ti": 6.67}, "how_its_cells_were_made": "The learned potential PET-MAD-S 1.6 cooled 6 melts of about 100 atoms (starting temperature 3500 to 4200 K) at 78 to 92 K/ps, with its pressure corrected to DFT's, to 45% of their starting temperature, and then to 300 K in a few ps. VASP, in r²SCAN+rVV10 without spin, then relaxed each glass's atoms and volume at 0 K. Springs kept the hot anions from pairing. So fast a quench leaves more disorder than a real glass has, and the composition may really crystallise or unmix.", "cell": "Number 3 of 6. One cell's values scatter about the glass's.", "atoms_in_the_cell": {"Ge": 18, "O": 66, "Si": 8, "Ti": 7}, "structure": {"method": "A learned potential's quench, last relaxed in r²SCAN+rVV10 by our DFT code.", "cubic_cell_side_angstrom": 11.665, "positions_angstrom": {"Ge": [[1.52, 0.07, 11.09], [10.71, 10.76, 9.97], [9.06, 6.9, 7.73], [9.66, 11.46, 7.25], [2.1, 2.02, 1.66], [6.86, 8.92, 0.61], [10.31, 3.29, 4.89], [4.47, 5.32, 7.09], [3.64, 6.53, 4.35], [9.64, 6.31, 4.68], [8.69, 2.62, 0.38], [6.41, 4.55, 0.99], [0.66, 1.58, 6.58], [3.45, 4.81, 1.59], [7.8, 2.32, 6.85], [3.96, 9.27, 3.0], [9.9, 8.39, 0.17], [6.46, 7.45, 6.72]], "O": [[7.74, 3.54, 1.54], [10.95, 0.96, 7.44], [9.39, 10.88, 8.87], [9.16, 3.63, 10.7], [7.75, 8.06, 7.69], [4.88, 10.56, 2.28], [2.09, 3.74, 1.57], [10.93, 7.46, 10.77], [0.19, 2.96, 5.65], [8.94, 3.26, 5.94], [6.64, 4.75, 10.92], [8.22, 7.96, 11.66], [3.51, 6.02, 0.34], [6.08, 5.89, 7.51], [8.65, 6.57, 3.28], [5.38, 0.93, 4.03], [0.7, 9.07, 6.27], [4.45, 5.32, 5.33], [0.01, 0.51, 10.31], [10.0, 2.05, 3.72], [10.56, 4.89, 4.25], [8.99, 5.92, 6.27], [9.98, 10.17, 6.12], [1.32, 0.29, 5.61], [10.39, 11.48, 2.36], [3.75, 1.85, 6.03], [8.91, 5.84, 9.07], [4.1, 1.35, 8.63], [2.99, 9.7, 6.97], [10.18, 2.11, 1.08], [6.96, 8.73, 2.35], [0.69, 9.97, 3.63], [10.65, 8.53, 1.74], [5.95, 1.02, 1.48], [1.81, 2.22, 7.72], [5.28, 8.71, 6.69], [3.28, 10.09, 4.35], [2.39, 7.34, 5.23], [2.83, 11.15, 10.11], [0.66, 1.57, 2.53], [7.14, 10.57, 0.22], [4.85, 10.46, 8.69], [1.12, 7.23, 8.21], [7.59, 3.16, 8.36], [5.14, 11.31, 6.26], [3.38, 1.16, 2.44], [6.84, 7.17, 5.07], [0.3, 9.7, 9.34], [10.48, 7.82, 4.95], [2.99, 8.57, 1.73], [2.13, 1.59, 11.65], [2.32, 8.16, 10.62], [6.24, 2.21, 6.12], [4.74, 7.78, 3.66], [1.11, 10.65, 0.75], [5.32, 8.37, 11.64], [3.96, 3.84, 7.81], [8.21, 0.62, 6.81], [6.27, 5.99, 1.98], [3.0, 5.64, 3.05], [10.41, 7.99, 7.63], [7.75, 1.35, 11.31], [4.86, 3.8, 1.39], [5.3, 0.41, 10.71], [3.54, 6.69, 7.61], [10.06, 10.12, 11.45]], "Si": [[4.26, 0.03, 9.56], [5.15, 1.13, 5.6], [10.77, 8.75, 6.24], [3.41, 2.33, 7.54], [10.72, 1.4, 2.43], [4.86, 0.52, 2.57], [6.52, 0.39, 0.1], [4.58, 10.08, 7.14]], "Ti": [[0.71, 8.01, 9.77], [3.58, 7.81, 0.18], [6.93, 7.15, 3.23], [1.65, 10.27, 5.12], [11.53, 10.12, 2.02], [7.95, 4.41, 9.65], [2.32, 7.88, 7.01]]}}, "density": {"method": "The volume that VASP's r²SCAN+rVV10 gave after the learned potential's quench.", "known_error": "It was 4% from the measured density (root mean square) in 45 oxide glasses and dense films.", "g_per_cm3": 3.06}, "thermal_conductivity": {"method": "Calculated by the harmonic theory of Allen and Feldman, in r²SCAN+rVV10 without spin, by our plane-wave PAW DFT code. That relaxed the cell's atoms again at its volume, to 0.003 eV/Å, and found its force constants by perturbation theory, at 500 eV and Γ. They were interpolated to 4×4×4 wavevectors, with the long-ranged forces of the Born charges. A mode's diffusivity sums its couplings to the others by the heat flux, and we gave that sum's delta function a Gaussian's standard deviation of 1.2 meV, which is four spacings of the lower half of the modes. The modes have Bose–Einstein statistics, and the structure is frozen at every temperature. Anharmonicity, the long free paths of sound waves, any electrons' heat and a film's interfaces are left out.", "known_error": "It usually reads low, and it failed its check on films. For about 55 bulk oxide glasses at room temperature, it gave a median 0.8 of the measured value, and 0.65 to 1.1 for eight in ten. About a quarter of those were measured as diffusivities, which we multiplied by our own heat capacities. For 19 oxide and nitride films the median was 0.8 too, but that range was 0.5 to 1.6, and it predicted the changes between one laboratory's films no better than assuming none. In–Zn and In–Ga–Zn oxides read 0.45 to 0.75, and no oxide of Hf or Zr could be checked. Other temperatures are nearly unchecked, and the cold values can be much lower still, as Si₃N₄'s was at 100 K.", "at_300_k_w_per_m_k": 0.667, "along_x_y_and_z_at_300_k_w_per_m_k": [0.648, 0.658, 0.695], "by_temperature_w_per_m_k": {"100 K": 0.408, "150 K": 0.517, "200 K": 0.584, "250 K": 0.632, "300 K": 0.667, "400 K": 0.715, "500 K": 0.745, "600 K": 0.764}}, "dielectric_response": {"method": "Perturbation theory in r²SCAN+rVV10 by our DFT code, on a shifted 2×2×2 mesh, with the ions' part from the harmonic modes at Γ. One soft mode can dominate that part in a cell.", "known_error": "These weren't themselves checked against measurements. In 356 oxide cells both constants were a median 2% above those of a method in VASP, whose static constant erred by about 25% against measured oxides. That one was 1.6 to 1.8 times too high for five of nine films with much La or Zr, and only 0.4 to 0.6 of the four highest measured constants, those of Nb₂O₅, SrTa₂O₆, LaLuO₃ and a bismuth borate.", "electronic_dielectric_constant": 2.68, "static_dielectric_constant": 5.88, "mean_born_charges_e": {"Ge": 3.41, "O": -1.78, "Si": 3.42, "Ti": 4.11}}, "run_times": ["r²SCAN+rVV10 relaxation, perturbation theory with a field and Allen–Feldman sums in our DFT code (99 atoms): 832 s on 16 vCPUs (AMD EPYC)."]}